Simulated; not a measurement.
{"formula": "C16H16O5", "space_group": "P2_1", "property": "electric field gradients and quadrupole couplings", "method": {"name": "r²SCAN+rVV10", "program": "dft", "known_error": "In our tests on 74 crystals, 83 quadrupole couplings of various elements lay typically 10% from the measured ones, and within 25% four times in five, though small ones can be far off."}, "notes": ["The gradients are for atoms at rest. Vzz is the tensor's principal value of largest size. A coupling is the size of eQVzz/h, for the isotope's tabulated quadrupole moment Q (Stone, IAEA, INDC(NDS)-0833, 2021). A site's number counts its element's sites in the structure's order.", "Our tests had no ²H. Where water or a CH₃, NH₃ or NH₄ group turns, a measured coupling is an average, and can be far smaller.", "The remaining notes are on the crystal's structure and ground state.", "In a crystal of molecules, the gap in r²SCAN+rVV10 was typically 35 to 45% narrower than by G₀W₀ in our tests."], "caution": "Some of these results are doubtful; see the notes after them.", "values": {"sites": {"C1": {"Vzz_1e21_V_per_m2": 1.55, "asymmetry": 0.33}, "C2": {"Vzz_1e21_V_per_m2": -1.13, "asymmetry": 0.85}, "C3": {"Vzz_1e21_V_per_m2": 2.27, "asymmetry": 0.6}, "C4": {"Vzz_1e21_V_per_m2": 3.34, "asymmetry": 0.79}, "C5": {"Vzz_1e21_V_per_m2": 3.18, "asymmetry": 0.93}, "C6": {"Vzz_1e21_V_per_m2": 1.42, "asymmetry": 0.16}, "C7": {"Vzz_1e21_V_per_m2": -0.86, "asymmetry": 0.33}, "C8": {"Vzz_1e21_V_per_m2": 1.43, "asymmetry": 0.3}, "C9": {"Vzz_1e21_V_per_m2": 3.99, "asymmetry": 0.91}, "C10": {"Vzz_1e21_V_per_m2": -3.73, "asymmetry": 0.15}, "C11": {"Vzz_1e21_V_per_m2": -3.37, "asymmetry": 0.13}, "C12": {"Vzz_1e21_V_per_m2": -0.78, "asymmetry": 0.91}, "C13": {"Vzz_1e21_V_per_m2": 1.17, "asymmetry": 0.2}, "C14": {"Vzz_1e21_V_per_m2": -0.58, "asymmetry": 0.67}, "C15": {"Vzz_1e21_V_per_m2": 4.95, "asymmetry": 0.23}, "C16": {"Vzz_1e21_V_per_m2": 0.78, "asymmetry": 0.66}, "H1": {"Vzz_1e21_V_per_m2": 2.72, "asymmetry": 0.03, "isotope": "2H", "quadrupole_coupling_size_MHz": 0.188, "highest_NQR_line_MHz": 0.142}, "H2": {"Vzz_1e21_V_per_m2": 2.95, "asymmetry": 0.07, "isotope": "2H", "quadrupole_coupling_size_MHz": 0.204, "highest_NQR_line_MHz": 0.157}, "H3": {"Vzz_1e21_V_per_m2": 2.7, "asymmetry": 0.03, "isotope": "2H", "quadrupole_coupling_size_MHz": 0.187, "highest_NQR_line_MHz": 0.141}, "H4": {"Vzz_1e21_V_per_m2": 2.82, "asymmetry": 0.11, "isotope": "2H", "quadrupole_coupling_size_MHz": 0.195, "highest_NQR_line_MHz": 0.151}, "H5": {"Vzz_1e21_V_per_m2": 3.06, "asymmetry": 0.06, "isotope": "2H", "quadrupole_coupling_size_MHz": 0.212, "highest_NQR_line_MHz": 0.162}, "H6": {"Vzz_1e21_V_per_m2": 3.17, "asymmetry": 0.15, "isotope": "2H", "quadrupole_coupling_size_MHz": 0.219, "highest_NQR_line_MHz": 0.173}, "H7": {"Vzz_1e21_V_per_m2": 2.76, "asymmetry": 0.04, "isotope": "2H", "quadrupole_coupling_size_MHz": 0.191, "highest_NQR_line_MHz": 0.145}, "H8": {"Vzz_1e21_V_per_m2": 2.73, "asymmetry": 0.03, "isotope": "2H", "quadrupole_coupling_size_MHz": 0.189, "highest_NQR_line_MHz": 0.143}, "H9": {"Vzz_1e21_V_per_m2": 2.77, "asymmetry": 0.03, "isotope": "2H", "quadrupole_coupling_size_MHz": 0.192, "highest_NQR_line_MHz": 0.145}, "H10": {"Vzz_1e21_V_per_m2": 2.66, "asymmetry": 0.02, "isotope": "2H", "quadrupole_coupling_size_MHz": 0.184, "highest_NQR_line_MHz": 0.139}, "H11": {"Vzz_1e21_V_per_m2": 2.75, "asymmetry": 0.03, "isotope": "2H", "quadrupole_coupling_size_MHz": 0.19, "highest_NQR_line_MHz": 0.144}, "H12": {"Vzz_1e21_V_per_m2": 2.88, "asymmetry": 0.11, "isotope": "2H", "quadrupole_coupling_size_MHz": 0.199, "highest_NQR_line_MHz": 0.155}, "H13": {"Vzz_1e21_V_per_m2": 3.32, "asymmetry": 0.15, "isotope": "2H", "quadrupole_coupling_size_MHz": 0.23, "highest_NQR_line_MHz": 0.181}, "H14": {"Vzz_1e21_V_per_m2": 2.62, "asymmetry": 0.05, "isotope": "2H", "quadrupole_coupling_size_MHz": 0.181, "highest_NQR_line_MHz": 0.138}, "H15": {"Vzz_1e21_V_per_m2": 2.83, "asymmetry": 0.03, "isotope": "2H", "quadrupole_coupling_size_MHz": 0.196, "highest_NQR_line_MHz": 0.148}, "H16": {"Vzz_1e21_V_per_m2": 2.73, "asymmetry": 0.03, "isotope": "2H", "quadrupole_coupling_size_MHz": 0.189, "highest_NQR_line_MHz": 0.143}, "O1": {"Vzz_1e21_V_per_m2": 13.6, "asymmetry": 0.14, "Vzz_axis": "at 36° to its shortest bond (to C)", "isotope": "17O", "quadrupole_coupling_size_MHz": 8.42, "highest_NQR_line_MHz": 2.52}, "O2": {"Vzz_1e21_V_per_m2": 15.3, "asymmetry": 0.44, "Vzz_axis": "at 32° to its shortest bond (to C)", "isotope": "17O", "quadrupole_coupling_size_MHz": 9.49, "highest_NQR_line_MHz": 2.75}, "O3": {"Vzz_1e21_V_per_m2": -14.4, "asymmetry": 0.2, "Vzz_axis": "at 89° to its shortest bond (to C)", "isotope": "17O", "quadrupole_coupling_size_MHz": 8.94, "highest_NQR_line_MHz": 2.66}, "O4": {"Vzz_1e21_V_per_m2": 14.4, "asymmetry": 0.79, "Vzz_axis": "at 46° to the line to its nearest atom, an H", "isotope": "17O", "quadrupole_coupling_size_MHz": 8.94, "highest_NQR_line_MHz": 2.45}, "O5": {"Vzz_1e21_V_per_m2": 15.0, "asymmetry": 0.69, "Vzz_axis": "at 45° to the line to its nearest atom, an H", "isotope": "17O", "quadrupole_coupling_size_MHz": 9.31, "highest_NQR_line_MHz": 2.59}}}, "structure": {"cell": {"a": 7.897, "b": 6.011, "c": 13.617, "beta": 90.11}, "sites": [["C", "2a", 0.0295, -0.0013, 0.0876], ["C", "2a", 0.0363, 0.0969, 0.6967], ["C", "2a", 0.086, 0.4562, 0.3621], ["C", "2a", 0.0949, 0.1611, 0.2316], ["C", "2a", 0.1161, 0.5701, 0.869], ["C", "2a", 0.1376, 0.5328, 0.4538], ["C", "2a", 0.1564, 0.2598, 0.3223], ["C", "2a", 0.165, 0.0558, 0.1524], ["C", "2a", 0.2117, 1, 0.7043], ["C", "2a", 0.2613, 0.4163, 0.5058], ["C", "2a", 0.2896, 0.1561, 0.3738], ["C", "2a", 0.298, 0.5545, 0.8945], ["C", "2a", 0.3398, 0.2317, 0.4657], ["C", "2a", 0.3947, 0.774, 0.9098], ["C", "2a", 0.4339, 0.9078, 0.8176], ["C", "2a", 0.4238, 0.5722, 0.1676], ["H", "2a", 0.0117, 0.6272, 0.2293], ["H", "2a", 0.0373, 0.9126, 0.0181], ["H", "2a", 0.0493, 0.2593, 0.6612], ["H", "2a", 0.084, 0.6841, 0.4842], ["H", "2a", 0.2977, 0.021, 0.1433], ["H", "2a", 0.2797, 0.6337, 0.6113], ["H", "2a", 0.3058, 0.4557, 0.9617], ["H", "2a", 0.3288, 0.8817, 0.9622], ["H", "2a", 0.3072, 0.4832, 0.1497], ["H", "2a", 0.3628, 0.4589, 0.8372], ["H", "2a", 0.4012, 0.6697, 0.2336], ["H", "2a", 0.4367, 0.1446, 0.5068], ["H", "2a", 0.4748, 0.9532, 0.3657], ["H", "2a", 0.4624, 0.7975, 0.7561], ["H", "2a", 0.4532, 0.6849, 0.1071], ["H", "2a", 0.5168, 0.7317, 0.9431], ["O", "2a", 0.0775, 0.6664, 0.7812], ["O", "2a", 0.2804, 0.0322, 0.7925], ["O", "2a", 0.283, 0.9045, 0.6372], ["O", "2a", 0.3111, 0.4778, 0.598], ["O", "2a", 0.3671, 0.98, 0.3316]], "relaxed_in": "r²SCAN+rVV10", "starting_structure": "a measured one from the Crystallography Open Database"}, "ground_state": {"method": "r²SCAN+rVV10", "program": "dft", "energy_above_hull_meV_per_atom": 195, "magnetic_order": "none"}, "notes_on_the_results": {"notes": ["By Löwdin's projections, O2's p orbital along the axis of Vzz holds 1.28 electrons, and the two across it 1.71 each on average; O3's p orbital along the axis of Vzz holds 1.83 electrons, and the two across it 1.49 each on average; O5's p orbital along the axis of Vzz holds 1.33 electrons, and the two across it 1.76 each on average. These counts move charge from anions to cations, so they compare only between sites with like neighbours, and to about 0.03 electron. In our tests such counts followed large changes of a gradient, but not always those of about 10%.", "Where the asymmetry is near 1, Vzz's sign and axis say little."]}, "run_times": {"this_property": ["r²SCAN+rVV10 single point with electric field gradients (74 atoms, 60 k-points): 36 s on 16 vCPUs (Intel Xeon).", "r²SCAN+rVV10 single point (74 atoms, 60 k-points): 64 s on 16 vCPUs (Intel Xeon).", "Together these used 27 vCPU-minutes."]}}